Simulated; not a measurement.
{"formula": "Ba12Ag6N", "space_group": "R-3", "property": "magnetic ground state among collinear orders", "method": {"name": "r²SCAN", "program": "dft", "known_error": "On metals with no moment on V to Ni or in an f shell in our tests, it told rightly whether a magnet has a net moment or is an antiferromagnet in 4 of 7, gave moments to 7 of 18 that have no magnetic order, and made weak magnets' moments several times too large. Its competing phases and elements may have used any of our builds. Put on one zero, their energies agreed within 0.13 meV per atom in nine of ten, but about one magnetic run in fifty ended in another state."}, "notes": ["The polarisation is averaged over about 0.1 eV."], "caution": "Some of these results are doubtful; see the notes after them.", "structure": {"cell": {"a": 14.398, "c": 13.732}, "sites": [["Ba", "18f", 0.0294, 0.2171, 0.3955], ["Ba", "18f", 0.044, 0.1801, 0.887], ["Ag", "18f", 0.0537, 0.2772, 0.6463], ["N", "3a", 0, 0, 0]], "relaxed_in": "r²SCAN", "starting_structure": "a calculated one from the Alexandria database"}, "values": {"magnetic_order": "ferromagnetic", "kind_of_order_is_decided_in_this_method": false, "net_moment_μB_per_formula_unit": 0.76, "magnetisation_T": 0.011, "spin_polarisation_at_fermi_level_percent": 14, "list_of_orders": [{"order": "parallel spins", "energy_meV_per_magnetic_atom": -3.6}, {"order": "no moments", "energy_meV_per_magnetic_atom": 0}]}, "ground_state": {"method": "r²SCAN", "program": "dft", "energy_above_hull_meV_per_atom": 55}, "notes_on_the_results": {"notes": ["By their coarse meshes of k-points, the list's energies can be several meV off.", "The magnetic order is undecided, since no order with opposed spins was tried. The values are for parallel spins. The moment lies between the atoms. DFT often gives a metal weak moments that the real one lacks, so this one's may not be real.", "This is the lowest state found from two collinear starts. The list's distances and energies, per magnetic atom, are from rougher runs with fewer k-points, on the structure relaxed from parallel spins. With the two compared states relaxed and with the full k-points, the best other state lies 4.2 meV per magnetic atom higher. Most of the moment lies outside the spheres of the atoms that count as magnetic, so these energies aren't couplings between those atoms' spins. The atoms that count as magnetic here are half of the Ba."]}}